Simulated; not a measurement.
{"formula": "HfRhIrCu", "space_group": "Pmmm", "property": "optical response and colour of a metal", "method": {"name": "r²SCAN", "program": "dft", "known_error": "In our tests on 21 metals, its reflectance near 633 nm missed the measured one by 4 percentage points in the median, but by 19 to 28 in copper, TiN and AuAl₂, and in an earlier test by 38 in VN."}, "notes": ["The spectrum is that of independent particles, without local fields or spin–orbit coupling. The free electrons' damping isn't calculated, but taken as 0.1 eV. The transitions between bands are smeared by 0.1 eV, and their lifetimes, which would smooth peaks and dips, are left out.", "A reflectance is a flat surface's at normal incidence, and the colour is that of its mirror reflection in daylight. They and ε are means over polarisations. The film is free-standing and has that mean ε, and the sunlight is AM1.5G. The sphere is far smaller than the wavelength, and a value for a range is a mean over photon energy.", "r²SCAN puts the filled d bands of Cu too high, so any transitions from them begin too low, in a true metal by some tenths of an eV.", "The lowest plasmon is taken as the first energy at which ε₁ rises through zero with an ε₂ under 2, or under 5 if that zero is sharp. The strongest peak of energy loss can lie far higher. Over 8 eV ε₁ often grazes zero, so the plasmon can be many eV wide, and another zero could have counted. Its energy hasn't been tested against measurement."], "structure": {"cell": {"a": 3.684, "b": 3.98, "c": 4.014}, "sites": [["Hf", "1a", 0, 0, 0], ["Rh", "1f", 0.5, 0.5, 0], ["Ir", "1d", 0.5, 0, 0.5], ["Cu", "1g", 0, 0.5, 0.5]], "relaxed_in": "r²SCAN", "starting_structure": "a calculated one from the Alexandria database"}, "values": {"unscreened_plasma_energy_of_free_electrons_eV": 4.37, "least_unscreened_plasma_energy_over_polarisations_eV": 3.43, "polarisation_of_plasmon_and_onset": "along b", "lowest_plasmon_eV": 13.63, "interband_onset_eV": null, "reflectance_percent": {"450 nm": 56, "550 nm": 56, "633 nm": 57, "650 nm": 56}, "permittivity_at_633_nm": {"ε1": 16, "ε2": 32}, "interband_ε2": {"0.5 eV": 41, "0.75 eV": 33, "1 eV": 24, "1.25 eV": 14, "1.5 eV": 16, "2 eV": 32, "3 eV": 25, "5 eV": 12}, "colour_CIELAB": {"L*": 80, "a*": 1, "b*": -1, "C*": 1}, "sunlight_absorbed_by_an_opaque_piece_percent": 43, "daylight_through_a_10_nm_film_percent": 13, "width_of_hyperbolic_range_eV": 0.0, "absorption_of_a_small_sphere_in_water_um2_per_um3": {"400 to 700 nm": 8.5, "700 to 1350 nm": 4.6}, "mean_interband_ε2_from_800_to_2500_nm": 24}, "ground_state": {"method": "r²SCAN", "program": "dft", "energy_above_hull_meV_per_atom": 25, "magnetic_order": "none"}, "notes_on_the_results": {"notes": ["The free electrons' plasma energy is 4.37 eV (3.4 along a, 5.0 along b and 4.5 along c). The plasmon is given for light polarised along b, where the crystal conducts best. That polarisation's ε₁ first rises through zero at 1.33 eV, but with an ε₂ of 14 that is too damped to count as a plasmon. The lowest zero that is sharp, or has little loss, is the plasmon at 13.63 eV.", "Up to 8 eV, the mean ε₂ of the transitions between bands has a local peak of 32 at 2.0 eV. For light polarised along b, the ε₂ of the transitions between bands is already over 1 at 0.3 eV, the lowest energy that is looked at, so no onset is given. A clear window, in which it stays under 1 just above the plasmon, is looked for only where the plasmon lies under 5 eV.", "At 633 nm, depending on the polarisation, it reflects 61% along a, 55% along b and 54% along c, a contrast of 6 points by the unrounded values.", "Between 0.5 and 5 eV, a small sphere of it in water absorbs with its most prominent peak at 1.32 eV, where its cross-section for each volume is 6.8 μm² per μm³ and ε is −0.87 + 14i for the polarisation that absorbs most. By 5 eV that cross-section has risen further, to 44. The sphere's plasmon needs ε₁ near −3.5 and a small ε₂.", "From 2.59 eV to 3.29 eV, ε₁ is negative for one polarisation and positive for another, and that is the widest of several such stretches. But to count as hyperbolic it has to be larger in size than ε₂ in both, and no such range is 0.05 eV wide. Within that stretch it comes nearest at 2.88 eV, where ε is −6.4 + 32i along a, 4.2 + 21i along b and 5.2 + 25i along c."]}, "run_times": {"this_property": ["r²SCAN single point with independent-particle optics (4 atoms, 972 k-points, 74 bands, k·p interpolation between the k-points): 88 s on 4 vCPUs (AMD EPYC)."]}}